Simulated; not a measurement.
{"series": "NH3* → NH2* + H* on CsCl-type RuSi(110)", "what_changes": "the layer that covers the face", "about": "These values are gathered from the members' own records, and the series may have further members that aren't given here. A pair of members is compared in the methods that have both. The methods disagree on it if two put it in opposite orders, each by more than any stated margin, and it's otherwise too close to tell if one is within that margin. Signs are counted likewise. A percentage is null where the mean size is within the margin. Agreement between methods doesn't show that they're right.", "quantities": [{"quantity": "the top above the free molecule, in eV", "methods_and_checks": ["Plane-wave PAW DFT. rev-vdW-DF2 made the structures and vibrations, from starts that learned potentials proposed, and r²SCAN+rVV10, optB88-vdW and RPBE are single points on those structures. optB88-vdW is close kin to rev-vdW-DF2, so their agreement shows little. RPBE has no dispersion, so it binds large fragments too weakly, to the slab and to each other. A star marks what is adsorbed. Energies are electronic, with no zero-point energy unless they say so. PET-MAD ran with D3 dispersion. A covered cell keeps its whole layer, and no barrier to getting through that is counted. Against 15 barriers of small molecules on Ru, Rh, Ir and NiAl, derived from measurements (three are those of functionals that match molecular beams, one of them RPBE), the mean absolute error was 0.41 eV (46% of the mean size) in rev-vdW-DF2, 0.50 (55%) in r²SCAN+rVV10, 0.35 (39%) in optB88-vdW and 0.16 (18%) in RPBE. On average rev-vdW-DF2 put the 7 from the gas 0.56 eV (77%) too low, the 5 splittings on the surface 0.29 eV (31%) too low and the 3 recombinations 0.28 eV (22%) too high. In rev-vdW-DF2, 29 differences between them of over 0.2 eV (0.87 on average) were 58% off, and 86% had the right sign. So rev-vdW-DF2 missed our pass mark (0.2 eV and 25%, with differences under 50% off and 85% right in sign). RPBE met it. Trends between faces are barely tested. No measured case had a halogen, a precursor or a large ligand, or was on Mo or a silicide. That check is of clean faces. Among spectators only two values were checked, water's binding among O on Ru and CO's barrier to burning among O on Rh (with 0.44 of a layer, against the measured 0.5), and the mean absolute error was 0.18 eV (20% of the mean size) in rev-vdW-DF2, 0.33 (37%) in r²SCAN+rVV10, 0.18 (21%) in optB88-vdW and 0.27 (30%) in RPBE. These are too few for a pass."], "members": [{"member": "none", "rev-vdW-DF2": 0.45, "r²SCAN+rVV10": 0.52, "optB88-vdW": 0.41, "RPBE": 0.95}, {"member": "N*, 6 in the cell, or 6.2 a nm²", "note": "Its own record lists doubts.", "rev-vdW-DF2": 0.06, "r²SCAN+rVV10": 0.08, "optB88-vdW": -0.05, "RPBE": 0.64}, {"member": "Si*, 10 in the cell, or 10.3 a nm²", "rev-vdW-DF2": -0.32, "r²SCAN+rVV10": -0.51, "optB88-vdW": -0.27, "RPBE": 0.1}], "agreement": {"margin": 0.05, "all methods but RPBE": {"on_each_member's_sign": {"agree": 2, "disagree": 0, "too_close_to_tell": 1}, "on_each_pair's_order": {"agree": 3, "disagree": 0}}, "all methods": {"on_each_member's_sign": {"agree": 1, "disagree": 1, "too_close_to_tell": 1}, "on_each_pair's_order": {"agree": 3, "disagree": 0}}, "r²SCAN+rVV10 against rev-vdW-DF2": {"on_each_member's_sign": {"agree": 3, "disagree": 0}, "on_each_pair's_order": {"agree": 3, "disagree": 0}, "mean_difference": -0.0333, "mean_absolute_difference_as_percent_of_the_mean_size": 33.7, "mean_absolute_difference_in_changes_between_members_as_percent_of_their_mean_size": 33.8}, "optB88-vdW against rev-vdW-DF2": {"on_each_member's_sign": {"agree": 2, "disagree": 0, "too_close_to_tell": 1}, "on_each_pair's_order": {"agree": 3, "disagree": 0}, "mean_difference": -0.0333, "mean_absolute_difference_as_percent_of_the_mean_size": 24.1, "mean_absolute_difference_in_changes_between_members_as_percent_of_their_mean_size": 20.8}, "RPBE against rev-vdW-DF2": {"on_each_member's_sign": {"agree": 2, "disagree": 1}, "on_each_pair's_order": {"agree": 3, "disagree": 0}, "mean_difference": 0.5, "mean_absolute_difference_as_percent_of_the_mean_size": 180.7, "mean_absolute_difference_in_changes_between_members_as_percent_of_their_mean_size": 20.8}}}]}